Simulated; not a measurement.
{"formula": "SrMoO4", "space_group": "I4_1/a", "property": "each d shell's own U and V, and the gap and moments with them", "method": {"name": "linear response for U and V, starting from the crystal as relaxed in r²SCAN", "program": "dft", "settings": {"element": "Mo"}, "run_in": "PBEsol+U+V", "as_run": ["The DFT code calculated U and V by linear response in PBEsol, without spin and with no atom moved, and repeated that until they were self-consistent."], "by_quantity": ["band gap: PBEsol with its own U and V"], "in_general": "U, the repulsion within a d shell, and V, that with the ligands' p shells, come from their occupations' response to shifted levels, self-consistently in PBEsol, on the ground state's structure and magnetic order. A U belongs to its functional and orbitals, here the 2+ ions'. Gaps missed measured ones by 0.7 eV on average. A 3d oxide's valence top can be falsely O p, as in LiCoO₂. The DFT code calculates the states, their responses and each U and V. Our own scripts take means, gaps and orbitals' shares from its outputs, and the middle of any V that it gives only as a range.", "caveats": ["U and V are calculated, but the orbitals on which they act were chosen here partly for giving gaps nearer to some measured ones, perhaps including this crystal's."]}, "notes": ["The DFT code calculated U and V by linear response in PBEsol, without spin and with no atom moved, and repeated that until they were self-consistent."], "structure": {"origin_choice": 2, "cell": {"a": 5.411, "c": 11.987}, "sites": [["Sr", "4a", 0, 0.25, 0.125], ["Mo", "4b", 0, 0.25, 0.625], ["O", "16f", 0.138, 0.0137, 0.7065]], "relaxed_in": "r²SCAN", "starting_structure": "a measured one from the Crystallography Open Database"}, "values": {"mean_U_by_linear_response_in_eV": 3.57, "mean_V_to_the_ligands_by_linear_response_in_eV": 1.39, "band_gap_by_PBEsol+U+V_in_eV": 4.52, "largest_moment_of_an_atom_by_PBEsol+U+V_in_μB": 0, "d_share_of_the_valence-band_top_by_PBEsol+U+V_in_%": 0}, "notes_on_the_results": {"notes": ["U: Mo 3.57 eV. V: Mo–O 1.39 eV at 1.77 Å.", "Raising the d levels of one Mo atom drives electrons out of its shell at 0.439 per eV with the potential held, and at 0.162 once the other electrons have responded. U is roughly the difference of those two rates' reciprocals.", "Occupations of the natural d orbitals, out of 1: Mo, 3.90 electrons, 0.40 × 3, 0.38 × 2 of each spin.", "Band gap: U and V give 4.52 eV, the same U alone gives 3.86 eV, and plain PBEsol gives 3.75 eV.", "Within 0.3 eV of the k-mesh's band edges, the valence band is 98% O p, and the conduction band 59% Mo d and 29% O p. Here d is counted on the 2+ ions' orbitals."]}, "run_times": {"this_calculation": ["PBEsol+U+V self-consistent Hubbard parameters by DFPT with ground states and bands (12 atoms, 16 k-points, 16-point q-mesh): 86 s on 16 vCPUs (AMD EPYC)."]}}